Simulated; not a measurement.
{"formula": "Sr2CaPtO6", "space_group": "P2_1/c", "property": "electric field gradients and quadrupole couplings", "method": {"name": "r²SCAN", "program": "dft", "known_error": "In our tests on 74 crystals, none a known magnet or with a U, 83 quadrupole couplings lay typically 10% from the measured ones, but small ones can be far off, and in four salts with nearly degenerate d orbitals Fe's Mössbauer splittings were mostly 1.6 to 3 times too large."}, "notes": ["The gradients are for atoms at rest. Vzz is the tensor's principal value of largest size. A coupling is the size of eQVzz/h, for the isotope's tabulated quadrupole moment Q (Stone, IAEA, INDC(NDS)-0833, 2021). A site's number counts its element's sites in the structure's order.", "Spin–orbit coupling is left out, which can move the gradients at and beside Pt. In our tests it moved some heavy elements' by next to nothing, and Bi's in Bi₂Se₃ by over half.", "The gradients are those of the magnetic state, whose order, uneven filling of the orbitals or slight distortion can give a site a gradient or an asymmetry that the structure's symmetry forbids. Where it makes a site's atoms differ, the largest is given. An NQR line leaves out the hyperfine field of that order, which would split it.", "The remaining notes are on the crystal's structure and ground state.", "Without a U, r²SCAN can turn an insulating oxide or halide with moments into a metal.", "The magnetic orders were compared without spin–orbit coupling, which is strong on Pt, and can change which is lowest.", "r²SCAN can give a metal moments that are too large, or that the real one lacks, and can choose the wrong order."], "caution": "Some of these results are doubtful; see the notes after them.", "structure": {"cell": {"a": 5.76, "b": 5.857, "c": 9.974, "beta": 124.85}, "sites": [["Sr", "4e", 0.2597, 0.0439, 0.75], ["Ca", "2a", 0, 0, 0], ["Pt", "2d", 0.5, 0, 0.5], ["O", "4e", 0.1921, 0.0215, 0.2696], ["O", "4e", 0.2682, 0.6917, 0.0391], ["O", "4e", 0.3558, 0.229, 0.0436]], "relaxed_in": "r²SCAN", "starting_structure": "a calculated one from the Alexandria database"}, "values": {"sites": {"Sr": {"Vzz_1e21_V_per_m2": -4.16, "asymmetry": 0.39, "isotope": "87Sr", "quadrupole_coupling_size_MHz": 30.7, "highest_NQR_line_MHz": 5.05}, "Ca": {"Vzz_1e21_V_per_m2": -0.39, "asymmetry": 0.83, "isotope": "43Ca", "quadrupole_coupling_size_MHz": 0.381, "highest_NQR_line_MHz": 0.076}, "Pt": {"Vzz_1e21_V_per_m2": null}, "O1": {"Vzz_1e21_V_per_m2": 9.82, "asymmetry": 0.09, "Vzz_axis": "towards a neighbouring Pt", "isotope": "17O", "quadrupole_coupling_size_MHz": 6.08, "highest_NQR_line_MHz": 1.82}, "O2": {"Vzz_1e21_V_per_m2": 9.57, "asymmetry": 0.16, "Vzz_axis": "towards a neighbouring Pt", "isotope": "17O", "quadrupole_coupling_size_MHz": 5.92, "highest_NQR_line_MHz": 1.77}, "O3": {"Vzz_1e21_V_per_m2": 9.88, "asymmetry": 0.19, "Vzz_axis": "towards a neighbouring Pt", "isotope": "17O", "quadrupole_coupling_size_MHz": 6.12, "highest_NQR_line_MHz": 1.82}}}, "ground_state": {"method": "r²SCAN", "program": "dft", "energy_above_hull_meV_per_atom": 26, "magnetic_order": "ferromagnetic"}, "notes_on_the_results": {"notes": ["In 10²¹ V/m², Vzz comes out as −1.45 (asymmetry 0.43) at Pt. That isn't given as a value, since it's what is left of large parts that cancel, on which our codes have disagreed.", "By Löwdin's projections, O1's p orbital along the axis of Vzz holds 1.49 electrons, and the two across it 1.71 each on average; O2's p orbital along the axis of Vzz holds 1.49 electrons, and the two across it 1.71 each on average; O3's p orbital along the axis of Vzz holds 1.49 electrons, and the two across it 1.71 each on average. These counts move charge from anions to cations, so they compare only between sites with like neighbours, and to about 0.03 electron. In our tests such counts followed large changes of a gradient, but not always those of about 10%.", "At Sr and Ca, a coarser mesh of k-points may change the gradient by up to a quarter, or by 0.04 × 10²¹ V/m² where it is small.", "Where the asymmetry is near 1, Vzz's sign and axis say little.", "The remaining notes are on the crystal's structure and ground state.", "Spin–orbit coupling takes the ground state's density of states at the Fermi level from 0.38 to 0.26 per eV per atom.", "By the formula's charges, its Pt has four 5d electrons, and in an octahedron spin–orbit coupling usually leaves such an ion with no moment (J = 0). So the real crystal may well have no moments on Pt, and no order of them. In our tests K₂OsBr₆ and Ba₂YIrO₆ kept their moments even with the coupling, though both are really non-magnetic (Warzanowski et al., doi:10.1103/PhysRevB.108.125120, 2023; and Hammerath et al., arXiv:1707.06027, 2017)."]}, "run_times": {"this_property": ["r²SCAN single point with electric field gradients, 2 runs (20 atoms, spin-polarised): 54 s (336 k-points) and 88 s (672 k-points) on 16 vCPUs (AMD EPYC).", "r²SCAN single point (20 atoms, 400 k-points, spin-polarised): 79 s on 16 vCPUs (AMD EPYC).", "Together these used 59 vCPU-minutes."]}}